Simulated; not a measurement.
{"formula": "SrCaCuF6", "space_group": "P-31c", "property": "refractive index and optical absorption", "method": {"name": "r²SCAN by independent particles, moved to HSE06's gap, without excitons, local fields, phonons or spin–orbit coupling", "program": "dft", "known_error": "We have no test on magnets, and in our tests on 54 other crystals with direct gaps over 1.2 eV, it missed the refractive index measured below the gap by 3% on average."}, "notes": ["The onsets share the error of HSE06's gap. In our tests on 44 magnetic insulators of 3d metals, HSE06 missed the measured gap, mostly an edge of absorption, by 0.7 eV on average, and was usually too wide.", "The remaining notes are on the crystal's structure and ground state.", "r²SCAN can choose the wrong magnetic order, or give one to a crystal that really has none."], "caution": "Some of these results are doubtful; see the notes after them.", "values": {"refractive_index_at_long_wavelengths": 1.41, "electronic_permittivity": 2.0, "refractive_index_at_589_nm": 1.42, "refractive_index_at_589_nm_by_polarisation": {"across c": 1.42, "along c": 1.41}, "birefringence_at_long_wavelengths": 0.026, "birefringence_at_589_nm": 0.026, "abbe_number": 99, "onset_of_direct_absorption_at_1_per_μm_eV": 4.51, "onset_above_band_gap_eV": 0.05, "onset_of_direct_absorption_at_10_per_μm_eV": 7.68, "direct_absorption_at_589_nm_per_μm": 0, "efficiency_of_an_ideal_solar_cell_0.5_μm_thick_by_direct_absorption_percent": 0.0}, "structure": {"cell": {"a": 5.589, "c": 10.282}, "sites": [["Sr", "2b", 0, 0, 0], ["Ca", "2c", "1/3", "2/3", 0.25], ["Cu", "2d", "2/3", "1/3", 0.25], ["F", "12i", 0.0291, 0.367, 0.6397]], "relaxed_in": "r²SCAN", "starting_structure": "a calculated one from the Alexandria database"}, "ground_state": {"method": "r²SCAN", "program": "dft", "energy_above_hull_meV_per_atom": 105, "magnetic_order": "ferromagnetic", "kind_of_order_is_decided_in_this_method": false}, "notes_on_the_results": {"notes": ["Every transition is moved up by 3.30 eV, which makes the least direct gap 4.47 eV, as in HSE06. That is also its band gap, to within 0.02 eV.", "The transition across r²SCAN's least direct gap, at Γ, is forbidden or nearly so: its Kane energy 2|p|²/m is under 0.01 eV. No transition at that point up to 3.0 eV higher has a mean Kane energy of 1 eV.", "Some polarisation reaches 1 per μm at 4.50 eV, and each has done so by 6.36 eV. But they don't all reach it at once until 7.51 eV.", "Up to 11 eV, the mean ε₂, smoothed by 0.1 eV, has peaks of 0.46 at 7.8 eV and 1.2 at 9.3 eV.", "The shift exceeds the gap that it corrects, so the strength of the absorption near the edge is uncertain. Where that absorption is strong, the index is uncertain too, even at long wavelengths. In a magnet one shift for all transitions is crude, and those within an ion's own shell, which colour many such crystals, are missing. Its magnetic order, with its orbitals, has less symmetry than the given structure, and so adds to any difference between polarisations. Domains, or warmth, would average that part out.", "The remaining notes are on the crystal's structure and ground state.", "The magnetic order is undecided, since the lowest states are too close to rank with confidence.", "The gap depends on the order: in r²SCAN and on the same k-points, another state, with opposed spins and no net moment, has a gap that is 0.07 eV wider.", "A distortion to a lower symmetry strains the crystal by up to 2.9% and shifts atoms by up to 0.09 Å, which is averaged out in the structure that is given.", "Without a U, the gap in r²SCAN of a compound with moments on an open d shell can be several times too narrow."]}, "run_times": {"this_property": ["HSE06 single point with band energies (18 atoms, 30 k-points, bands at 5 k-points, spin-polarised): 39 s on 16 vCPUs (AMD EPYC).", "r²SCAN single point with independent-particle optics (18 atoms, 144 k-points, 160 bands, k·p interpolation between the k-points, spin-polarised): 56 s on 16 vCPUs (AMD EPYC).", "r²SCAN single point with independent-particle optics (18 atoms, 144 k-points, 1 k-point for the optics, 44 empty bands, spin-polarised): 39 s on 16 vCPUs (AMD EPYC).", "Together these used 36 vCPU-minutes."]}}